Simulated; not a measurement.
{"material": "amorphous Hf₀.₉Sc₀.₁O₁.₉₅ on 4H-SiC", "family": "amorphous insulators on GaN and silicon carbide", "design": {"channel": "4H-SiC", "host": "Hf", "guest": "Sc", "share": 0.1, "nitrogen": 0}, "what": "band alignment of amorphous Hf₀.₉Sc₀.₁O₁.₉₅ on 4H-SiC(0001)", "method": "The line-up is the mean of 10 stacks in r²SCAN, and the insulator's edges are the median of 6 vibrating cells in dielectric-dependent PBE0. All were quenched with the learned potential PET-MAD. The channel's edges are HSE06's, with spin–orbit coupling. The code is our DFT code, but for the channel's lattice and spin–orbit shift and the permittivity, which are VASP's. The interfaces are abrupt, with no interlayer. A stack has a gap if r²SCAN gives it over 0.3 eV at its one k-point. The others are averaged in, and the barriers are unsound if they are the majority. The optical permittivity is from r²SCAN in VASP.", "check_against_measurements": {"summary": "Barriers for holes were compared with 18 photoemission values from three groups, mostly of simple oxides on GaN. A change of insulator within one group's values was 0.63 eV off, against 1.03 eV for predicting no change, but among the metal oxides alone it was hardly better than predicting no change. Barriers for electrons failed the same check (1.6 eV off, no better than no change), and oxynitrides, the interface's own dipole and the other properties are unchecked.", "properties": {"barrier for holes": {"bar": "missed, with an error in a change of 0.63 eV, where 0.5 was allowed and predicting no change gives 1.03", "least_change_taken_as_resolved": "0.65 eV"}}, "failed": {"barrier for electrons": "an error in a change of 1.63 eV, against a bar of 0.50 and 1.60 for predicting no change"}}, "known_limit": "Against 12 measured cases on GaN and SiC, ten of this method's conduction edges were within about 0.8 eV, as often high as low. MgO's was about 3 eV too low, and that of an oxide of Al and Ti 1.5 eV too high. So a change in the barrier for electrons between insulators was no better than predicting none.", "caveats": ["By our own rule, a cell is partly crystallised if its cations' strongest Bragg peak is over half a perfect crystal's. Glassy ones have 0.15 to 0.4 of it, and some lie between.", "The hybrid's gaps of these glasses can miss those of real films by about 2 eV either way. Silica's is 9.9 eV against a measured 8.9 (Afanas'ev and Stesmans, 2000), and MgO's barriers on GaN are 2.3 eV for holes and 0.1 for electrons, against a measured 1.2 and 2.8 (Supardan and colleagues, 2019)."], "against_photoemission": "This very pair wasn't compared. In the check's HfO₂ on 4H-SiC, the insulator's conduction edge over the channel's valence edge is 0.23 eV above one group's measured value, and the barrier for holes is 0.57 eV above one group's measured value. This design may miss by another amount.", "percent_of_stacks_with_a_gap": 100.0, "channel_gap_ev": 3.137, "values": {"electron_barrier_ev": 0.851, "hole_barrier_ev": 2.072, "insulator_gap_ev": 6.06, "density_g_cm3": 8.464, "optical_permittivity": 4.087}, "standard_errors_of_sampling": {"electron_barrier_ev": 0.082, "hole_barrier_ev": 0.089, "insulator_gap_ev": 0.1, "density_g_cm3": 0.106, "optical_permittivity": 0.057}, "partly_crystallised_but_counted_with_the_rest": {"stacks": "0 of 10", "cells_of_the_glass": "0 of 6"}, "definitions": "The barrier for holes is the channel's valence edge less the insulator's, and that for electrons is the insulator's conduction edge less the channel's. By our own rule, the glass's valence edge passes over one filled level for every 20 anions, which in oxides usually puts it 0.2 to 0.7 eV under the highest, and with nitrogen can put it further. Its conduction edge passes over up to as many empty levels that are spread over fewer than ten atoms.", "run_times": ["r²SCAN and HSE06 on the channel's crystal in our DFT code (8 atoms): 8 s on 16 vCPUs (Intel Xeon).", "melt, quench and vibrations of the glass with PET-MAD, 6 runs (106 atoms): 2,211 to 2,326 s each on 4 vCPUs (AMD EPYC).", "r²SCAN relaxation of the glass in our DFT code, 6 runs (106 atoms): 157 to 809 s each on 16 vCPUs (AMD EPYC, Intel Xeon).", "levels of the glass in our DFT code, once with HSE06 and twice with dielectric-dependent PBE0, 6 runs (106 atoms): 526 to 819 s each on 16 vCPUs (AMD EPYC, Intel Xeon).", "melt and quench of the insulator on the channel with PET-MAD, 10 runs (286 atoms): 603 to 2,320 s each on 16 vCPUs (AMD EPYC, Intel Xeon).", "r²SCAN relaxation of the stack in our DFT code, 10 runs (382 atoms): 383 to 850 s each on 16 vCPUs (AMD EPYC, Intel Xeon)."]}